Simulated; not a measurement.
{"step": "WOF* → WF* + O*", "covered_by": "O*, 12 in the cell, or 9.6 a nm²", "face": "tetragonal WSi₂(112)", "about": "Part of a network of reactions for the thermal atomic layer deposition of WSi2 on itself. The slab was cut from the crystal at rev-vdW-DF2's lattice (a = 3.226, c = 7.858 Å), and is 8.4 Å thick, with its lowest 57% of atoms held and Si outermost. In rev-vdW-DF2 it had the lowest surface energy of 19 endings of 9 low-index faces that aren't polar, each in its smallest cell, at chemical potentials midway between those of the film's equilibria with its two neighbouring solids. In rev-vdW-DF2's tests of this slab with Cl, CO and an adatom, a finer k-mesh than the energies' moved an energy of adsorption by up to 0.005 eV (0.3%), a wider cell (where the site was the same) by 0.04 eV (2.4%), and more held layers by 0.09 eV (5.5%), where the percentages are of those energies' mean size. Its outer atoms shift off their symmetric places, in patterns that lie within 0.02 eV a cell of one another. The film is taken to be this form of the crystal, though it may grow in another, or be amorphous.", "method": "Plane-wave PAW DFT in our DFT code. rev-vdW-DF2 made the structures and vibrations, from starts that learned potentials proposed, and r²SCAN+rVV10, optB88-vdW and RPBE are single points on those structures. optB88-vdW is close kin to rev-vdW-DF2, so their agreement shows little. RPBE has no dispersion, so it binds large fragments too weakly, to the slab and to each other. A star marks what is adsorbed. Energies are electronic, with no zero-point energy unless they say so. PET-MAD ran with D3 dispersion. The slab is W24Si60, with its lowest 48 atoms held, in a cell of 1.24 nm² by 25 Å, with a dipole correction. Its k-mesh is 2×2 shifted for structures and 3×3 for energies, which are extrapolated from a Gaussian smearing of 0.2 eV. Each energy had a search for lower electronic states. rev-vdW-DF2's also tested for a magnet, and the other methods have spin only where it found one. In a bond or a structure the slab's atoms are marked (s) and the layer's (l), and z is from the slab's highest atom under the layer alone. Atoms count as bonded within 1.22 times the sum of their covalent radii plus 0.1 Å, and hollows of different stacking aren't told apart. Wavenumbers are with the slab held still, so by the reduced mass the stretch of a bond to one of its atoms is too low, by up to about half where that atom is much the lighter. The layer is held still too, so the stretch of a heavy atom's bond to one of its light atoms can be several times too low. The layer's copies are spectators, and whatever the equation names is added to them. Every structure has that same count, which stay whole on the slab but are arranged anew, and its energy is taken against the layer alone, as its own search arranged it, which needn't be the lowest way. What is added can squeeze the spectators into the rest of a small cell, which can cost more than on a wide face at this coverage. Only a metal atom that is added, bare or in a complex, may bond to spectators, and not if one of its ligands is their like. Any other bond to one counts as another species, and so as another step. Whether such a layer would form, or last at a process's temperature, isn't tested here. Each reactant and product is at its lowest found, in a cell of its own with the whole layer.", "the_layer_alone_in_rev-vdW-DF2": {"copies_by_their_bonds": {"O to 2 Si": 8, "O to 2 Si and 1 W": 3, "O to 1 Si and 1 W": 1}, "copies_under_a_slab_atom": 1, "it_rebuilds_the_face": "It moves atoms of the slab by up to about 1.8 Å."}, "search": "The learned potential PET-MAD began 18 scans and 40 guesses with the bonds half made, tried tops in 80 further arrangements of the spectators, and refined the lowest. DFT tried 2 of its lowest paths, and a lower one may exist. Moves between sites, of the spectators too, are taken to be faster than the step.", "known_errors": ["Against 15 barriers of small molecules on Ru, Rh, Ir and NiAl, derived from measurements (three are those of functionals that match molecular beams, one of them RPBE), the mean absolute error was 0.41 eV (46% of the mean size) in rev-vdW-DF2, 0.50 (55%) in r²SCAN+rVV10, 0.35 (39%) in optB88-vdW and 0.16 (18%) in RPBE. On average rev-vdW-DF2 put the 7 from the gas 0.56 eV (77%) too low, the 5 splittings on the surface 0.29 eV (31%) too low and the 3 recombinations 0.28 eV (22%) too high. In rev-vdW-DF2, 29 differences between them of over 0.2 eV (0.87 on average) were 58% off, and 86% had the right sign. So rev-vdW-DF2 missed our pass mark (0.2 eV and 25%, with differences under 50% off and 85% right in sign). RPBE met it. Trends between faces are barely tested. No measured case had a halogen, a precursor or a large ligand, or was on Mo or a silicide.", "In all 26 whole reactions that were checked against tabulated enthalpies (of metal halides, carbonyls and RuO₄), all four methods put the way from the gaseous precursor to the film too far uphill, by a mean 1.6 to 1.9 eV a molecule (47% to 57% of the mean size). Their spread doesn't show this error, and how it's shared among the steps is unknown.", "That check is of clean faces. Among spectators only two values were checked, water's binding among O on Ru and CO's barrier to burning among O on Rh (with 0.44 of a layer, against the measured 0.5), and the mean absolute error was 0.18 eV (20% of the mean size) in rev-vdW-DF2, 0.33 (37%) in r²SCAN+rVV10, 0.18 (21%) in optB88-vdW and 0.27 (30%) in RPBE. These are too few for a pass.", "A lower arrangement may exist. A fragment that is no step's reactant has seldom had such a start.", "Of 161 random states and tops on covered faces, a search twice as long from another seed found one lower by over 0.1 eV for 29 (18%), by 1.12 eV at most, and only a higher one for 25. It found one for 1 of the 2 that had none.", "In 14 random cases with no spin in the narrower cells, VASP's r²SCAN+rVV10 gave the saddles' heights over their two ends within 0.008 eV of this program's on average (1.0% of their mean size), and 0.04 eV at worst."], "outcome": "The top is a saddle that was converged on DFT's forces, with a negative curvature along its mode. DFT relaxations from its two sides gave the structures before and after it. Those could stop at 0.05 eV/Å, so either may be a shelf and no true minimum.", "top_above_the_reactants_eV": {"covered": {"r²SCAN+rVV10": 2.13, "optB88-vdW": 2.1}, "clean": {"rev-vdW-DF2": 1.26, "r²SCAN+rVV10": 1.4, "optB88-vdW": 1.22, "RPBE": 1.12}}, "top_above_the_products_eV": {"covered": {"r²SCAN+rVV10": 2.37, "optB88-vdW": 2.19, "RPBE": 1.93}, "clean": {"rev-vdW-DF2": 1.2, "r²SCAN+rVV10": 1.38, "optB88-vdW": 1.17, "RPBE": 1.02}}, "reaction_energy_eV": {"covered": {"rev-vdW-DF2": -0.03, "r²SCAN+rVV10": -0.24, "optB88-vdW": -0.08, "RPBE": 0.09, "range": "0.33 eV, 300% of their mean size (0.21 eV without RPBE)", "signs": "differ, but only by RPBE's"}, "clean": {"rev-vdW-DF2": 0.06, "r²SCAN+rVV10": 0.02, "optB88-vdW": 0.05, "RPBE": 0.1}}, "rise_of_the_top_from_the_clean_face_eV": {"r²SCAN+rVV10": 0.8, "optB88-vdW": 1.01, "RPBE": 1.21, "signs": "agree"}, "rates": {"about": "By transition-state theory, at kT/h over the highest in free energy of the top and the two sides, with no tunnelling, diffusion or count of equivalent paths. Where two fragments meet, a constant is per site, and is to be multiplied by both coverages. The adsorbate's atoms vibrate harmonically on a rigid slab, with imaginary modes and those under 50 cm⁻¹ raised to that, which understates the entropy of what is loosely bound. They leave out the layer's own vibrations and the entropy of its arrangements.", "°C": [200, 300, 400], "forward": {"rev-vdW-DF2_zero_point_change_to_the_top_eV": -0.02, "rev-vdW-DF2_prefactor_over_the_top_at_300_°C_per_s": "4.8e+12", "log10_rate_constant_per_s": {"rev-vdW-DF2": [-8.6, -4.9, -2.2], "r²SCAN+rVV10": [-9.8, -5.8, -3.1], "optB88-vdW": [-9.5, -5.6, -2.9], "RPBE": [-8.6, -4.8, -2.2], "range": [1.2, 1.0, 0.9], "range_without_RPBE": [1.2, 0.9, 0.9]}}, "backward": {"rev-vdW-DF2_zero_point_change_to_the_top_eV": -0.03, "rev-vdW-DF2_prefactor_over_the_top_at_300_°C_per_s": "8.4e+12", "log10_rate_constant_per_s": {"rev-vdW-DF2": [-8.7, -4.9, -2.2], "r²SCAN+rVV10": [-12.1, -7.7, -4.6], "optB88-vdW": [-10.1, -6.1, -3.2], "RPBE": [-7.4, -3.8, -1.3], "range": [4.7, 3.9, 3.3], "range_without_RPBE": [3.4, 2.8, 2.4]}}}, "in_rev-vdW-DF2": {"apart": {"WOF*": "W to 5 Si and 1 W; O to 1 Si", "WF*": "W to 5 Si and 2 W", "O*": "O to 2 Si and 1 W"}, "along_the_path": {"before": {"eV_against_the_top_on_the_structures_mesh": -0.34, "parting_W1–O3_Å": 2.04, "bonded": "W to 5 Si and 1 W; O to 1 Si and 1 W"}, "top": {"eV_against_the_top_on_the_structures_mesh": 0.0, "parting_W1–O3_Å": 2.12, "bonded": "W to 5 Si and 2 W; O to 1 Si and 1 W"}, "after": {"eV_against_the_top_on_the_structures_mesh": -0.11, "parting_W1–O3_Å": 2.94, "bonded": "W to 4 Si and 2 W; O to 1 Si and 1 W"}}, "at_the_top": {"bonds_to_the_slab_Å": {"W1–Si(s)": [2.5, 2.53, 2.54, 2.58, 3.1], "W1–W(s)": [3.0, 3.36], "O3–Si(s)": [1.69], "O3–W(s)": [2.27]}, "own_bonds_Å": {"W1–F2": 1.88, "W1–O3": 2.12}, "bader_charge_e": -0.91, "bader_charges_e": {"W1": 1.06, "F2": -0.6, "O3": -1.37}, "work_function_eV": {"the_layer_alone": 5.57, "with_it": 5.93}, "wavenumbers_cm-1": "41 80 104 132 166 275 349 614 630", "to_the_nearest_spectators_Å": ["O3–O(l) 2.67", "W1–O(l) 3.59", "O3–O(l) 3.83"], "structure_Å": "W1 0.00 0.00 -0.12; F2 0.16 0.56 1.67; O3 -0.66 -1.99 -0.42; Si(s) -0.06 0.28 -2.68; W(s) -0.85 2.64 -2.01; W(s) 2.31 -0.40 -1.99; Si(s) -1.75 -1.24 -1.47; Si(s) 1.43 1.83 -1.14; Si(s) -2.20 1.07 -0.64; Si(s) 2.19 -2.18 -0.33; W(s) -0.62 -3.66 -1.97; O(l) 1.41 -3.67 -0.57; O(l) 2.07 2.94 -0.05; O(l) -2.24 -5.24 0.86"}}, "doubts": ["Some of these results are doubtful; see the notes after them."], "notes_on_the_results": {"doubts": ["WOF*, with the layer, moves an atom of the slab by about 2.27 Å, so it doesn't simply lie on the face as that was cut.", "WF*, with the layer, moves an atom of the slab by about 1.94 Å, so it doesn't simply lie on the face as that was cut.", "In rev-vdW-DF2 1 of 3 starts of WF* didn't stay as they were. The lowest of those moved an atom of the surface by 2.4 Å, 0.11 eV above the given state.", "O*, with the layer, moves an atom of the slab by about 1.73 Å, so it doesn't simply lie on the face as that was cut.", "O* on the clean face moves distant atoms of the slab by up to 0.49 Å, so its energy may include a change of the face itself.", "On a rigid slab the saddle has no imaginary mode, so its lowest one is left out of the rates.", "The top, with the layer, moves an atom of the slab by about 1.86 Å, so it doesn't simply lie on the face as that was cut.", "In rev-vdW-DF2 the minimum just after the top is shallow, and lies about 1.94 eV above the products' own states. The way on from there wasn't followed, so the barrier may be too low."]}, "run_times": ["a search for a fragment's layers with the learned potential PET-MAD (113 atoms): 4,256 s on 16 vCPUs (AMD EPYC).", "anneals by molecular dynamics, and relaxations with a learned potential, and not DFT (96 atoms): 103 s on one shared H100.", "relaxations with a learned potential, and not DFT (96 atoms): 2 s on one shared H100.", "rev-vdW-DF2 relaxation of a slab in our DFT code, 5 runs (96 atoms): 70 to 136 s each on 16 vCPUs (AMD EPYC, Intel Xeon).", "rev-vdW-DF2 single point on a slab in our DFT code, with a search for lower electronic states, 3 runs (96 to 99 atoms): 26 to 283 s each on 16 vCPUs (AMD EPYC).", "a search for a fragment's poses with the learned potential PET-MAD (87 atoms): 428 s on 16 vCPUs (AMD EPYC).", "a search for a step's saddles with the learned potential PET-MAD, 2 runs (87 to 99 atoms): 1,084 to 2,075 s each on 16 vCPUs (AMD EPYC, Intel Xeon).", "a search for a fragment's poses among spectators with the learned potential PET-MAD (99 atoms): 1,188 s on 16 vCPUs (Intel Xeon).", "rev-vdW-DF2 search for a saddle and its ends in our DFT code, with the learned potential PET-MAD choosing the steps (99 atoms): 841 s on 16 vCPUs (Intel Xeon).", "r²SCAN+rVV10 single point on a slab in our DFT code, with a search for lower electronic states, 2 runs (96 to 99 atoms): 175 to 188 s each on 16 vCPUs (AMD EPYC, Intel Xeon).", "optB88-vdW single point on a slab in our DFT code, with a search for lower electronic states, 2 runs (96 to 99 atoms): 43 to 53 s each on 16 vCPUs (AMD EPYC).", "RPBE single point on a slab in our DFT code, with a search for lower electronic states, 2 runs (96 to 99 atoms): 47 to 122 s each on 16 vCPUs (AMD EPYC, Intel Xeon).", "rev-vdW-DF2 force constants of an adsorbate by finite differences in our DFT code (99 atoms): 186 s on 16 vCPUs (AMD EPYC)."]}